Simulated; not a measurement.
{"series": "adsorption of a growth species, as the reaction changes (crystal: GaP; face: (001)-2×4 with mixed dimers; cover: none)", "what_changes": "the reaction", "about": "These values are gathered from the members' own records, and the series may have further members that aren't given here. A pair of members is compared in the methods that have both. The methods disagree on it if two put it in opposite orders, each by more than any stated margin, and it's otherwise too close to tell if one is within that margin. Signs are counted likewise. A percentage is null where the mean size is within the margin. Agreement between methods doesn't show that they're right.", "quantities": [{"quantity": "the adsorption energy, in eV", "methods_and_checks": ["Plane-wave PAW DFT on slabs in VASP 6.6.1, with no zero-point terms. A learned potential proposed the structures, r²SCAN+rVV10 converged them, and any other method is a single point on those. This sort of step hasn't been checked against measurements. Where 17 of our saddles' energies from the gas were set against experiments, mostly for small molecules on silicon and metals, r²SCAN+rVV10 was off by 0.38 eV on average (70% of their mean size), and too low in 16. On the same structures the error was 0.30 eV (55%) in rev-vdW-DF2, 0.28 eV (51%) in RPBE. These checks, and any counts of repeated searches, are from calculations in our DFT code, another code. On our DFT code's structures for 81 cases, VASP's barriers and energies differed from that code's by a mean 0.016 eV in r²SCAN+rVV10 (1.4% of their mean size), by 0.009 eV or less in HSE06-D3(BJ) and RPBE (under 1%), and by 0.031 eV in rev-vdW-DF2 (3%). In the 38 quickest of 64 cases that were repeated whole, r²SCAN+rVV10's values differed by a median 0.013 eV (1%). But three of those searches ended with another path or site, and had values up to fourfold, or 1.5 eV, apart. RPBE has no dispersion term, so can put a state that dispersion binds, as it does a large adsorbed molecule, far too high. The methods' agreement is therefore also counted without it."], "members": [{"member": "As₄(g) → As₄*", "r²SCAN+rVV10": -0.86, "HSE06-D3(BJ)": -1.25, "rev-vdW-DF2": -0.83, "RPBE": 0.08}, {"member": "GaCl(g) → GaCl*", "note": "Its own record lists a doubt. It opens a bond of the surface's as it binds.", "r²SCAN+rVV10": -1.46, "HSE06-D3(BJ)": -1.48, "rev-vdW-DF2": -0.98, "RPBE": -0.45}, {"member": "InCH₃(g) → InCH₃*", "note": "Its own record lists a doubt. It opens a bond of the surface's as it binds.", "r²SCAN+rVV10": -1.75, "HSE06-D3(BJ)": -1.78, "rev-vdW-DF2": -1.43, "RPBE": -0.92}, {"member": "InCl(g) → InCl*", "r²SCAN+rVV10": -1.4, "HSE06-D3(BJ)": -1.52, "rev-vdW-DF2": -1.22, "RPBE": -0.62}, {"member": "P₂(g) → P₂*", "note": "Its own record lists a doubt. It opens a bond of the surface's as it binds.", "r²SCAN+rVV10": -3.54, "HSE06-D3(BJ)": -3.84, "rev-vdW-DF2": -3.11, "RPBE": -2.42}], "agreement": {"margin": 0.03, "all methods but RPBE": {"on_each_member's_sign": {"agree": 5, "disagree": 0}, "on_each_pair's_order": {"agree": 9, "disagree": 1}}, "all methods": {"on_each_member's_sign": {"agree": 4, "disagree": 1}, "on_each_pair's_order": {"agree": 9, "disagree": 1}}, "HSE06-D3(BJ) against r²SCAN+rVV10": {"on_each_member's_sign": {"agree": 5, "disagree": 0}, "on_each_pair's_order": {"agree": 9, "disagree": 1}, "mean_difference": -0.172, "mean_absolute_difference_as_percent_of_the_mean_size": 9.5, "mean_absolute_difference_in_changes_between_members_as_percent_of_their_mean_size": 17.7}, "rev-vdW-DF2 against r²SCAN+rVV10": {"on_each_member's_sign": {"agree": 5, "disagree": 0}, "on_each_pair's_order": {"agree": 9, "disagree": 1}, "mean_difference": 0.288, "mean_absolute_difference_as_percent_of_the_mean_size": 16.0, "mean_absolute_difference_in_changes_between_members_as_percent_of_their_mean_size": 20.1}, "RPBE against r²SCAN+rVV10": {"on_each_member's_sign": {"agree": 4, "disagree": 1}, "on_each_pair's_order": {"agree": 9, "disagree": 1}, "mean_difference": 0.936, "mean_absolute_difference_as_percent_of_the_mean_size": 51.9, "mean_absolute_difference_in_changes_between_members_as_percent_of_their_mean_size": 15.1}}}]}